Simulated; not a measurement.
{"material": "amorphous Ta₀.₈Mg₀.₂O₁.₆N₀.₄ on GaN", "family": "amorphous insulators on GaN and silicon carbide", "design": {"channel": "GaN", "host": "Ta", "guest": "Mg", "share": 0.2, "nitrogen": 0.2}, "what": "one cell of amorphous Ta₀.₈Mg₀.₂O₁.₆N₀.₄", "formula": "Mg7Ta28N14O56", "method": "Quenched from the melt with the learned potential PET-MAD, which also gave the vibrations, and relaxed with its cell in r²SCAN (our DFT code). The gap with vibrations is from one snapshot, so its difference from the gap at rest is noisy. A gap is at Γ. It passes over one filled level for every 20 anions, and up to as many empty ones that are spread over fewer than ten atoms. The optical permittivity is from r²SCAN in VASP.", "check_against_measurements": {"summary": "Barriers for holes were compared with 18 photoemission values from three groups, mostly of simple oxides on GaN. A change of insulator within one group's values was 0.63 eV off, against 1.03 eV for predicting no change, but among the metal oxides alone it was hardly better than predicting no change. Barriers for electrons failed the same check (1.6 eV off, no better than no change), and oxynitrides, the interface's own dipole and the other properties are unchecked.", "properties": {"barrier for holes": {"bar": "missed, with an error in a change of 0.63 eV, where 0.5 was allowed and predicting no change gives 1.03", "least_change_taken_as_resolved": "0.65 eV"}}, "failed": {"barrier for electrons": "an error in a change of 1.63 eV, against a bar of 0.50 and 1.60 for predicting no change"}}, "known_limit": "Against 12 measured cases on GaN and SiC, ten of this method's conduction edges were within about 0.8 eV, as often high as low. MgO's was about 3 eV too low, and that of an oxide of Al and Ti 1.5 eV too high. So a change in the barrier for electrons between insulators was no better than predicting none.", "caveats": ["By our own rule, a cell is partly crystallised if its cations' strongest Bragg peak is over half a perfect crystal's. Glassy ones have 0.15 to 0.4 of it, and some lie between.", "The hybrid's gaps of these glasses can miss those of real films by about 2 eV either way. Silica's is 9.9 eV against a measured 8.9 (Afanas'ev and Stesmans, 2000), and MgO's barriers on GaN are 2.3 eV for holes and 0.1 for electrons, against a measured 1.2 and 2.8 (Supardan and colleagues, 2019)."], "quench_ps": 14.1, "partly_crystallised": false, "density_g_cm3": 7.271, "optical_permittivity_zz": 4.593, "gap_ev": {"r2scan": 3.315, "hse06": 4.167, "dielectric_dependent_pbe0": 4.662, "dielectric_dependent_pbe0_with_vibrations": 4.697}, "cations": {"Mg": {"anions_around": 4.857, "median_bond_angstrom": 2.055}, "Ta": {"anions_around": 5.679, "median_bond_angstrom": 1.992}}, "largest_force_left_ev_angstrom": 0.036, "structure_from_learned_potential": {"lattice_angstrom": [[11.341, 0.0, 0.0], [0.0, 11.341, 0.0], [0.0, 0.0, 11.341]], "sites_fractional": [["Mg", 0.4042, 0.7174, 0.2862], ["O", 0.8445, 0.5475, 0.3784], ["O", 0.4119, 0.3787, 0.2072], ["Ta", 0.7972, 0.5402, 0.7672], ["O", 0.287, 0.6141, 0.2147], ["O", 0.8656, 0.596, 0.6237], ["O", 0.9673, 0.3765, 0.4932], ["O", 0.5129, 0.5609, 0.3114], ["O", 0.0319, 0.8623, 0.7398], ["O", 0.139, 0.7437, 0.9749], ["O", 0.7876, 0.7472, 0.3302], ["O", 0.4555, 0.5406, 0.0349], ["O", 0.1447, 0.8785, 0.2008], ["N", 0.1922, 0.0408, 0.7881], ["Ta", 0.1451, 0.2483, 0.2494], ["Mg", 0.1192, 0.8439, 0.3796], ["Ta", 0.0167, 0.0023, 0.1673], ["O", 0.1815, 0.3907, 0.1811], ["Mg", 0.9401, 0.2819, 0.0626], ["Ta", 0.5515, 0.1048, 0.6983], ["N", 0.8678, 0.0177, 0.0928], ["Ta", 0.5248, 0.391, 0.3324], ["Ta", 0.3349, 0.9541, 0.7772], ["O", 0.1743, 0.5063, 0.5234], ["O", 0.5816, 0.7691, 0.2624], ["O", 0.7258, 0.675, 0.8685], ["O", 0.8117, 0.9085, 0.8288], ["Ta", 0.6867, 0.5982, 0.2927], ["N", 0.1685, 0.6472, 0.7298], ["N", 0.6894, 0.4104, 0.3074], ["O", 0.9145, 0.0231, 0.5792], ["O", 0.6133, 0.9389, 0.7335], ["Ta", 0.6555, 0.8361, 0.859], ["Ta", 0.1192, 0.3437, 0.5583], ["O", 0.5142, 0.208, 0.3429], ["Ta", 0.0631, 0.7208, 0.8275], ["O", 0.1517, 0.9613, 0.5358], ["N", 0.5414, 0.2636, 0.9846], ["N", 0.5424, 0.2806, 0.7258], ["Ta", 0.3144, 0.4902, 0.1234], ["Mg", 0.5434, 0.882, 0.1139], ["O", 0.0325, 0.1229, 0.3173], ["Mg", 0.7688, 0.9624, 0.6524], ["Ta", 0.8111, 0.0511, 0.9395], ["Ta", 0.4279, 0.3874, 0.6514], ["Ta", 0.4254, 0.0794, 0.2808], ["O", 0.7961, 0.2295, 0.9785], ["Ta", 0.2456, 0.6426, 0.5813], ["N", 0.2723, 0.241, 0.9332], ["O", 0.2107, 0.498, 0.984], ["Ta", 0.2084, 0.3859, 0.8653], ["Ta", 0.3642, 0.9037, 0.5187], ["Ta", 0.865, 0.6887, 0.4839], ["Ta", 0.1293, 0.1243, 0.9462], ["O", 0.9403, 0.6071, 0.8425], ["O", 0.7715, 0.8212, 0.5469], ["O", 0.0175, 0.7333, 0.4719], ["O", 0.6523, 0.6551, 0.4685], ["O", 0.479, 0.0556, 0.1252], ["N", 0.5095, 0.8183, 0.508], ["O", 0.296, 0.3083, 0.6064], ["O", 0.8276, 0.3772, 0.7707], ["O", 0.0609, 0.1912, 0.6339], ["N", 0.7009, 0.588, 0.1262], ["O", 0.1048, 0.3924, 0.7283], ["N", 0.0755, 0.1608, 0.1093], ["O", 0.0543, 0.2926, 0.9231], ["O", 0.3071, 0.8236, 0.6596], ["Ta", 0.6077, 0.5965, 0.9947], ["N", 0.4091, 0.0324, 0.6221], ["O", 0.9663, 0.9269, 0.3207], ["O", 0.6566, 0.0871, 0.5725], ["O", 0.9515, 0.3413, 0.2278], ["O", 0.67, 0.4644, 0.8971], ["O", 0.6485, 0.5467, 0.677], ["O", 0.7582, 0.9794, 0.3838], ["O", 0.3708, 0.8345, 0.1479], ["O", 0.501, 0.3907, 0.4946], ["O", 0.5409, 0.7417, 0.7555], ["O", 0.291, 0.1708, 0.2322], ["O", 0.3297, 0.8477, 0.9036], ["O", 0.5533, 0.9822, 0.3393], ["O", 0.0806, 0.9607, 0.0056], ["Ta", 0.8578, 0.3644, 0.3598], ["Ta", 0.6517, 0.8421, 0.4022], ["O", 0.3236, 0.9794, 0.3698], ["N", 0.4542, 0.0597, 0.8522], ["O", 0.9638, 0.099, 0.8525], ["N", 0.8156, 0.2051, 0.3979], ["Ta", 0.4163, 0.1505, 0.9841], ["O", 0.7019, 0.1334, 0.8083], ["Ta", 0.5462, 0.6646, 0.6119], ["Ta", 0.0722, 0.0143, 0.6647], ["Ta", 0.9029, 0.0583, 0.4144], ["Mg", 0.6546, 0.1234, 0.4072], ["N", 0.4016, 0.5746, 0.607], ["O", 0.2739, 0.0366, 0.0265], ["O", 0.3514, 0.4354, 0.7973], ["O", 0.5629, 0.7614, 0.9905], ["Mg", 0.9648, 0.2705, 0.7726], ["O", 0.6603, 0.958, 0.9821], ["O", 0.1704, 0.2809, 0.4124], ["Ta", 0.2377, 0.8659, 0.0525], ["Ta", 0.6593, 0.2913, 0.8767], ["O", 0.2698, 0.7551, 0.4438]]}, "structure_after_r2scan": {"lattice_angstrom": [[11.228, 0.057, -0.152], [0.057, 11.322, 0.161], [-0.152, 0.161, 11.374]], "sites_fractional": [["Mg", 0.3958, 0.7169, 0.2876], ["O", 0.8469, 0.5493, 0.381], ["O", 0.4072, 0.3864, 0.2085], ["Ta", 0.7965, 0.5366, 0.7722], ["O", 0.2786, 0.6197, 0.2042], ["O", 0.8631, 0.5943, 0.6277], ["O", 0.9683, 0.3763, 0.4908], ["O", 0.509, 0.5671, 0.3151], ["O", 0.0288, 0.8583, 0.7356], ["O", 0.139, 0.7404, 0.9726], ["O", 0.7882, 0.749, 0.3356], ["O", 0.4528, 0.5423, 0.0334], ["O", 0.143, 0.8725, 0.1994], ["N", 0.1939, 0.0372, 0.7871], ["Ta", 0.1416, 0.2507, 0.2439], ["Mg", 0.1223, 0.8416, 0.3788], ["Ta", 0.0172, 0.0009, 0.1693], ["O", 0.1739, 0.3948, 0.1736], ["Mg", 0.9432, 0.2896, 0.056], ["Ta", 0.5535, 0.1081, 0.7002], ["N", 0.8655, 0.0097, 0.0987], ["Ta", 0.5217, 0.3958, 0.3358], ["Ta", 0.3374, 0.9503, 0.7767], ["O", 0.1761, 0.5042, 0.518], ["O", 0.58, 0.7752, 0.2684], ["O", 0.7269, 0.6722, 0.8721], ["O", 0.8155, 0.9051, 0.8356], ["Ta", 0.6843, 0.604, 0.2977], ["N", 0.1684, 0.6426, 0.7263], ["N", 0.6875, 0.4146, 0.3141], ["O", 0.9124, 0.0253, 0.5793], ["O", 0.6162, 0.9386, 0.733], ["Ta", 0.6564, 0.8337, 0.8608], ["Ta", 0.1241, 0.3401, 0.5526], ["O", 0.5138, 0.2135, 0.3415], ["Ta", 0.0641, 0.7162, 0.8247], ["O", 0.1479, 0.9632, 0.5315], ["N", 0.541, 0.2597, 0.9909], ["N", 0.5449, 0.2833, 0.7297], ["Ta", 0.308, 0.4951, 0.1177], ["Mg", 0.5423, 0.8794, 0.112], ["O", 0.03, 0.122, 0.3099], ["Mg", 0.7727, 0.9582, 0.6553], ["Ta", 0.8122, 0.0463, 0.9422], ["Ta", 0.428, 0.3916, 0.6518], ["Ta", 0.424, 0.0848, 0.2805], ["O", 0.7984, 0.2244, 0.9821], ["Ta", 0.2353, 0.6451, 0.5743], ["N", 0.2724, 0.2369, 0.9254], ["O", 0.2072, 0.4976, 0.9735], ["Ta", 0.2077, 0.3858, 0.8578], ["Ta", 0.3683, 0.9114, 0.5167], ["Ta", 0.873, 0.6857, 0.4868], ["Ta", 0.1266, 0.1237, 0.9432], ["O", 0.9429, 0.6015, 0.8447], ["O", 0.7828, 0.8212, 0.547], ["O", 0.0331, 0.721, 0.4823], ["O", 0.6535, 0.6577, 0.4747], ["O", 0.4831, 0.0523, 0.1307], ["N", 0.5143, 0.8203, 0.5162], ["O", 0.2996, 0.3045, 0.6077], ["O", 0.8261, 0.3743, 0.7726], ["O", 0.0628, 0.1891, 0.6289], ["N", 0.6979, 0.5947, 0.1326], ["O", 0.1032, 0.3895, 0.7191], ["N", 0.0761, 0.1608, 0.1047], ["O", 0.0535, 0.2937, 0.9158], ["O", 0.3067, 0.8286, 0.6536], ["Ta", 0.6066, 0.5954, 0.9965], ["N", 0.4119, 0.0365, 0.6197], ["O", 0.9705, 0.924, 0.326], ["O", 0.6624, 0.0932, 0.5796], ["O", 0.9503, 0.3432, 0.2238], ["O", 0.6776, 0.4614, 0.9087], ["O", 0.6447, 0.5423, 0.6831], ["O", 0.757, 0.9828, 0.3816], ["O", 0.3714, 0.8334, 0.1479], ["O", 0.5003, 0.3921, 0.4971], ["O", 0.5396, 0.74, 0.7577], ["O", 0.2924, 0.1795, 0.2221], ["O", 0.328, 0.8442, 0.9041], ["O", 0.5456, 0.9864, 0.3605], ["O", 0.0797, 0.9605, 0.0056], ["Ta", 0.8589, 0.3652, 0.3559], ["Ta", 0.6524, 0.8436, 0.4084], ["O", 0.3157, 0.9888, 0.3678], ["N", 0.4558, 0.0572, 0.8515], ["O", 0.9639, 0.0991, 0.8495], ["N", 0.8184, 0.2059, 0.3935], ["Ta", 0.4165, 0.1453, 0.9827], ["O", 0.6991, 0.1318, 0.8173], ["Ta", 0.5426, 0.6651, 0.6143], ["Ta", 0.0736, 0.012, 0.6615], ["Ta", 0.9044, 0.0567, 0.4127], ["Mg", 0.6546, 0.1274, 0.4133], ["N", 0.3966, 0.5786, 0.6033], ["O", 0.2756, 0.0334, 0.0261], ["O", 0.3532, 0.4365, 0.7957], ["O", 0.5619, 0.761, 0.9899], ["Mg", 0.9653, 0.2692, 0.7626], ["O", 0.6622, 0.9551, 0.9821], ["O", 0.1716, 0.2763, 0.4079], ["Ta", 0.2347, 0.8627, 0.051], ["Ta", 0.6576, 0.2899, 0.8839], ["O", 0.2758, 0.7585, 0.4373]]}, "run_times": ["r²SCAN and HSE06 on the channel's crystal in our DFT code (4 atoms): 11 s on 16 vCPUs (Intel Xeon).", "melt, quench and vibrations of the glass with PET-MAD, 6 runs (105 atoms): 1,422 to 2,024 s each on 4 vCPUs (AMD EPYC).", "r²SCAN relaxation of the glass in our DFT code, 6 runs (105 atoms): 217 to 990 s each on 16 vCPUs (Intel Xeon).", "levels of the glass in our DFT code, once with HSE06 and twice with dielectric-dependent PBE0, 6 runs (105 atoms): 327 to 1,261 s each on 16 vCPUs (Intel Xeon).", "melt and quench of the insulator on the channel with PET-MAD, 10 runs (281 atoms): 540 to 1,543 s each on 16 vCPUs (AMD EPYC, Intel Xeon).", "r²SCAN relaxation of the stack in our DFT code, 10 runs (371 atoms): 435 to 1,227 s each on 16 vCPUs (Intel Xeon)."]}